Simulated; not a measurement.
{"formula": "Ra(NH3)2(BH4)2", "space_group": "Pnc2", "property": "band gap", "method": {"name": "HSE06, without phonons or spin–orbit coupling, but for the values that name the coupling", "program": "dft"}, "notes": ["The change that spin–orbit coupling makes to the gap is from HSE06 made self-consistent with it.", "The remaining notes are on the crystal's structure and ground state.", "Nearly all the compounds of Ra from which the hull is built are copies of like elements' compounds, so a missing competing phase is likelier than usual."], "values": {"band_gap_eV": 6.89, "gap_type": "direct", "valence_top_at": "Γ", "conduction_bottom_at": "Γ", "least_direct_gap_eV": 6.89, "band_gap_with_spin_orbit_eV": 6.83, "least_direct_gap_with_spin_orbit_eV": 6.83}, "structure": {"cell": {"a": 6.734, "b": 6.73, "c": 8.409}, "sites": [["Ra", "2a", 0, 0, 0.0093], ["B", "4c", 0.2342, 0.2452, 0.2638], ["N", "4c", 0.3162, 0.6933, 0.0126], ["H", "4c", 0.1265, 0.1439, 0.3492], ["H", "4c", 0.1264, 0.1528, 0.6781], ["H", "4c", 0.2683, 0.56, 0.055], ["H", "4c", 0.3391, 0.1459, 0.8435], ["H", "4c", 0.336, 0.1345, 0.1825], ["H", "4c", 0.3732, 0.6639, 0.9031], ["H", "4c", 0.436, 0.7689, 0.5801]], "relaxed_in": "r²SCAN+rVV10", "starting_structure": "a guess, made by putting other elements into another crystal's structure, with its cell estimated from like compounds, by learned potentials and a fit to DFT's volumes"}, "ground_state": {"method": "r²SCAN+rVV10", "program": "dft", "energy_above_hull_meV_per_atom": 5, "band_gap_eV": 5.76, "band_gap_with_spin_orbit_eV": 5.72, "magnetic_order": "none"}, "notes_on_the_results": {"on_the_method": {"known_error": "In our tests on 19 crystals other than halides to which it gave over 6 eV, HSE06 missed the measured gap, mostly an edge of absorption, by 0.65 eV on average, and was usually too narrow."}}, "run_times": {"this_property": ["HSE06 single point with band energies (38 atoms, 3×3×3 k-mesh, bands at 7 k-points): 20 s on 16 vCPUs (Intel Xeon).", "HSE06 single point (38 atoms, 18 k-points): 33 s on 16 vCPUs (Intel Xeon).", "HSE06+SOC single point (38 atoms, 18 k-points): 6.9 min on 32 vCPUs (Intel Xeon).", "Together these used 3.9 vCPU-hours."]}}